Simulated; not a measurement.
{"formula": "Ru2B3", "space_group": "P6_3/mmc", "property": "dilute substitutional solute", "of": {"solute": "Zr", "on_the_site_of": "Ru"}, "method": {"name": "r²SCAN supercell, relaxed in a fixed cell and corrected for its strain", "program": "dft", "known_error": "In pure non-magnetic metals, plain r²SCAN missed 22 measured heats of solution by 0.13 eV on average and up to 0.5, 32 changes of volume by 0.6 Å³ and up to 3.8, with transition metals' the worst, and 18 bindings with a vacancy by 0.07 eV and up to 0.2, and all three heats at saturation were 0.3 to 0.7 eV too high; no compound was checked."}, "notes": ["One atom of Zr took the place of one of Ru in a supercell of 90 atoms that repeats every 8.7 Å, and the atoms were relaxed in the fixed cell.", "No site between the atoms was calculated. Each relaxation kept its starting symmetry, so a lower form with less would have been missed. Zero-point motion and the entropy of vibrations are left out."], "structure": {"cell": {"a": 2.91, "c": 12.758}, "sites": [["Ru", "4f", "1/3", "2/3", 0.6399], ["B", "2c", "1/3", "2/3", 0.25], ["B", "4f", "1/3", "2/3", 0.0309]], "relaxed_in": "r²SCAN", "starting_structure": "a measured one from the Crystallography Open Database"}, "values": {"replaces": "Ru", "heat_of_solution_from_its_element_eV": 0.65, "chemical_potential_of_the_replaced_atom_for_that_heat_from_its_element_eV": -0.76, "heat_of_solution_at_saturation_eV": 3.53, "change_of_volume_Å3_per_solute_atom": 7.9}, "ground_state": {"method": "r²SCAN", "program": "dft", "energy_above_hull_meV_per_atom": 0, "magnetic_order": "none"}, "notes_on_the_results": {"notes": ["Its heat of solution on Ru is 0.65 eV, counted from ω-Zr (space group P6/mmm, lower in r²SCAN than its usual form). That is for the growth of the host that favours the solute most, with a chemical potential, counted from the element at 0 K, of −0.76 eV for Ru, in equilibrium with solid RuB₂ from the Materials Project. At saturation the heat on Ru is 3.53 eV, with chemical potentials, counted from the elements at 0 K, of −2.47 eV for Zr and −0.35 eV for Ru, in equilibrium with solid RuB (structure by analogy) and solid ZrB₂ from the Materials Project. That heat depends on how stable solid RuB really is, for which only a predicted structure was used. The higher that is, the less dissolves there. The other elements' sites weren't calculated, and may be cheaper.", "Relaxing moves the nearest atoms: 7 B by between 0.07 Å inwards and 0.18 Å outwards. By the cell's stress and the host's bulk modulus, each atom of Zr would swell the crystal by 7.9 Å³, or 85% of a mean atom's volume. For the fixed cell's strain, 0.05 eV has been taken off its energy there. For so large a misfit, larger cells changed the heats by up to 0.2 eV in our tests. The Zr has next to no moment."]}, "run_times": {"this_property": ["Choice of a supercell: 2 s on 16 vCPUs (AMD EPYC).", "r²SCAN single point, 3 runs (10 atoms, 2,205 k-points): 12 to 17 s each on 4 vCPUs (AMD EPYC), summing to 42 s.", "r²SCAN single point, 2 runs (90 atoms): 74 s (3×3×3 k-mesh, spin-polarised) and 2.5 min (245 k-points) on 16 vCPUs (AMD EPYC).", "r²SCAN relaxation in a fixed cell, 2 runs (90 atoms, 3×3×3 k-mesh): 43 s (4 steps) and 58 s (7 steps) on 16 vCPUs (AMD EPYC).", "Together these used 90 vCPU-minutes.", "Its runs, timed or not, include those on the perfect crystal, but not any shared ones behind its elements' energies and its competing phases."]}}